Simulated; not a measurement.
{"formula": "MoSe2", "space_group": "P6_3/mmc", "property": "a dopant's or impurity's charge states, levels and formation energy", "of": {"defect": "W on Mo's site"}, "series": ["Guests on Mo's site in MoSe2 (P6_3/mmc)", "W on Mo's site in different crystals"], "results": {"r²SCAN+rVV10": {"method": {"name": "r²SCAN+rVV10 supercell at one k-point, searched from several starting structures in PBEsol, corrected for its size, and set against HSE06's band edges, with the energies of the states that are stable or nearly so from a larger supercell of 114 atoms at four k-points", "program": "VASP 6.6.1 for the supercells and the alignment of the band edges, and our DFT code for the host's permittivities, gap in HSE06 and competing phases, with our own scripts for the search, the relaxations and the size correction", "known_error": "As it's run here, against 33 measured levels of 4d and 5d metals on a site (21 in Si or Ge), this method was 0.18 eV off on average, or 14% of the gap (35% at worst), and mostly too high, where guessing mid-gap is 26% off. Any that it didn't find in the gap (5) count as at its edge. That passed our mark. The tests of the method as it's run here weren't blind: the calculation, and our rules for which values count, were refined after results on those cases had been seen, though nothing was fitted to them. Formation energies were checked only for 8 interstitial 3d metals in Si, and were 0.43 eV (16%) from measured ones on average, and mostly too low.", "formation_energies": "They are VASP's, all lowered by 0.02 eV, which is our DFT code's difference from it on single points at a charge of 0, each with its own elements. That is because VASP's PAW files here are lighter."}, "values": {"host_band_gap_in_HSE06_eV": 1.39, "stable_charges": [0], "further_charges_may_be_stable": true, "transition_levels": [], "formation_energy_with_fermi_level_at_valence_band_top_eV": {"0": -0.01}, "formation_energy_with_fermi_level_in_mid_gap_eV": -0.01, "growth_for_these_energies": {"favours_the_defect": "most", "chemical_potentials_from_elements_at_0_K_eV": {"W": 0.0, "Mo": -0.42}, "in_equilibrium_with": ["solid W₂MoSe₆ from our own calculations"]}}, "bader_charges": {"method": "Bader's partition of r²SCAN+rVV10's density in our DFT code, on VASP's structures and spins, in units of e. They are usually much smaller than formal charges.", "by_the_cell's_charge": {"0": {"guest": 1.19, "atom_that_it_replaces": 1.07, "nearest_neighbours": [{"element": "Se", "count": 6, "mean_charge": -0.55, "in_the_perfect_crystal": -0.53}]}}}, "second_code": {"method": "Our DFT code repeated the stable states in r²SCAN+rVV10 as single points on VASP's structures and spins, with its own PAW files and its own energies of the elements. It then searched each for a lower electronic state, with the spin free and the atoms held. The structures, the band edges, any change in a larger supercell and any hydrogen-like estimate are taken from the first calculation, so those aren't checked.", "formation_energy_from_the_elements_in_mid_gap": {"VASP_eV": 0.43, "dft_eV": 0.41, "difference_as_percent": -5.3}, "search_by_charge": {"0": "It found no state more than 0.05 eV lower."}}}, "HSE06": {"method": {"name": "HSE06 supercell at one k-point, with the atoms relaxed from where r²SCAN+rVV10 left them after a search in PBEsol, and corrected for its size, with r²SCAN+rVV10's changes of energy in a larger supercell of 114 atoms at four k-points", "program": "Our DFT code, after the semilocal runs in VASP 6.6.1, with our own scripts for the search, the relaxations and the size correction", "known_error": "As it's run here, against 33 measured levels of 4d and 5d metals on a site (21 in Si or Ge), this method was 0.12 eV off on average, or 10% of the gap (32% at worst), and mostly too high, where guessing mid-gap is 26% off. Any that it didn't find in the gap (6) count as at its edge. That passed our mark. The tests of the method as it's run here weren't blind: the calculation, and our rules for which values count, were refined after results on those cases had been seen, though nothing was fitted to them."}, "values": {"host_band_gap_eV": 1.41, "stable_charges": [0], "further_charges_may_be_stable": true, "transition_levels": []}}, "DD-RSH-CAM": {"method": {"name": "DD-RSH-CAM supercell at one k-point, with the atoms relaxed from where r²SCAN+rVV10 left them after a search in PBEsol, and corrected for its size, with r²SCAN+rVV10's changes of energy in a larger supercell of 114 atoms at four k-points", "program": "Our DFT code, after the semilocal runs in VASP 6.6.1, with our own scripts for the search, the relaxations and the size correction", "known_error": "As it's run here, against 31 measured levels of 4d and 5d metals on a site (21 in Si or Ge), this method was 0.17 eV off on average, or 13% of the gap (32% at worst), and mostly too high, where guessing mid-gap is 25% off. Any that it didn't find in the gap (6) count as at its edge. That passed our mark. It gave no value for 2 more. The tests of the method as it's run here weren't blind: the calculation, and our rules for which values count, were refined after results on those cases had been seen, though nothing was fitted to them."}, "values": {"host_band_gap_eV": 1.38, "stable_charges": [0], "further_charges_may_be_stable": true, "transition_levels": []}}}, "agreement": "The functionals r²SCAN+rVV10, HSE06 and DD-RSH-CAM agree that this defect stays neutral, with no donor or acceptor level. Further charges may be stable in each. These results aren't independent: the hybrids start from r²SCAN+rVV10's structures and spins, or from each other's, and try no other charge, and r²SCAN+rVV10 takes HSE06's band edges.", "formation_energy_from_the_elements_in_mid_gap": {"about": "The guest comes from its element at 0 K, and any atom that it replaces returns to its own, so no compound limits their chemical potentials. The Fermi level is in the middle of HSE06's gap, and each method has its own lowest charge there. The elements have r²SCAN's structures and magnetic orders in each method, but for weak moments and moves worth under 0.05 eV, and any change that r²SCAN found in a larger supercell is added in each. Unless it's noted otherwise, the r²SCAN and rev-vdW-DF2 values are VASP's, shifted by our DFT code's difference from it on single points in r²SCAN. The HSE06 value comes from the same code and supercells as its levels, with no dispersion forces. The rev-vdW-DF2 value comes from single points in VASP on r²SCAN's structures and spins, at each charge within 0.5 eV of the lowest in r²SCAN. HSE06's and rev-vdW-DF2's formation energies haven't been checked against measurements. HSE06's value rests on elemental Mo and W, and a hybrid is poorly suited to a metal with partly filled d bands.", "r²SCAN+rVV10": {"program": "VASP, shifted towards our DFT code", "charge": 0, "energy_eV": 0.41}, "HSE06": {"program": "our DFT code", "charge": 0, "energy_eV": 0.35, "by_charge_with_fermi_level_at_valence_band_top_eV": {"0": 0.35}}, "rev-vdW-DF2": {"program": "VASP, shifted towards our DFT code", "charge": 0, "energy_eV": 0.37}, "agreement": {"on_the_sign": "they agree", "spread_eV": 0.06, "spread_as_percent_of_the_mean_size": 16}}, "explaining_quantities": {"about": "These are for the first supercell, and the charges that came out stable, except those whose energy is only an estimate. Each functional relaxes from the last one's structure, and stops once it's predicted to gain under 8 meV more (16 in r²SCAN, after its first step), so distances may be a few hundredths of an Å off its own minimum, or still the last one's. One k-point can split bonds that should be equal, by as much as 6% for a soft centre in a narrow gap, and so a splitting of that size doesn't show a real distortion. A guest's move off its site may be false too. Orbitals are Kohn–Sham ones at the supercell's one k-point, which misses the band edges, and count from that functional's own valence-band top with no correction for the cell's charge, so they aren't transition levels. The nearest atoms needn't all be bonded.", "host_band_edges_on_r²SCAN+rVV10's_structure_with_the_mean_potentials_aligned": {"r²SCAN+rVV10": {"valence_band_top_eV": 0.0, "conduction_band_bottom_eV": 0.98}, "HSE06": {"valence_band_top_eV": -0.24, "conduction_band_bottom_eV": 1.15}}, "host_static_permittivity_in_r²SCAN_principal_values": [6.8, 16.4, 16.4], "r²SCAN+rVV10": {"moments_and_shares": "within VASP's atomic spheres", "nearest_atoms_of_the_replaced_atom_Å": {"Se": [2.52, 2.52, 2.53, 2.53, 2.53, 2.53]}, "by_charge": {"0": {"no_atom_moved_in_this_functional": true, "nearest_atoms_Å": {"Se": [2.53, 2.53, 2.53, 2.53, 2.53, 2.53]}, "guest_off_its_site_Å": 0.01, "largest_move_of_a_host_atom_Å": 0.01, "the_cell's_moment_μB": 0, "highest_filled_orbital": {"eV": -0.24, "percent_on_the_guest": 4}, "lowest_empty_orbital": {"eV": 1.26, "percent_on_the_guest": 2}}}}, "HSE06": {"moments_and_shares": "Hirshfeld's and Voronoi's, in our DFT code", "nearest_atoms_of_the_replaced_atom_Å": {"Se": [2.51, 2.51, 2.51, 2.51, 2.52, 2.52]}, "by_charge": {"0": {"no_atom_moved_in_this_functional": true, "nearest_atoms_Å": {"Se": [2.51, 2.51, 2.51, 2.52, 2.52, 2.52]}, "guest_off_its_site_Å": 0.01, "largest_move_of_a_host_atom_Å": 0.01, "the_cell's_moment_μB": 0, "highest_filled_orbital": {"eV": -0.26, "percent_on_the_guest": 3}, "lowest_empty_orbital": {"eV": 1.71, "percent_on_the_guest": 1}}}}, "DD-RSH-CAM": {"moments_and_shares": "Hirshfeld's and Voronoi's, in our DFT code", "nearest_atoms_of_the_replaced_atom_Å": {"Se": [2.51, 2.51, 2.52, 2.52, 2.52, 2.52]}, "by_charge": {"0": {"no_atom_moved_in_this_functional": true, "nearest_atoms_Å": {"Se": [2.51, 2.51, 2.51, 2.52, 2.52, 2.52]}, "guest_off_its_site_Å": 0.01, "largest_move_of_a_host_atom_Å": 0.01, "the_cell's_moment_μB": 0, "highest_filled_orbital": {"eV": -0.25, "percent_on_the_guest": 3}, "lowest_empty_orbital": {"eV": 1.69, "percent_on_the_guest": 1}}}}}, "structure": {"host": {"relaxed_in": "r²SCAN+rVV10", "relaxed_by": "our DFT code", "cell": {"a": 3.305, "c": 13.093}, "sites": [["Mo", "2c", "1/3", "2/3", 0.25], ["Se", "4f", "1/3", "2/3", 0.6234]], "starting_structure": "a calculated one from the Materials Project"}, "defect_in_r²SCAN+rVV10": {"supercell_vectors_Å": [[9.916, 0.0, 0.0], [4.958, 8.588, 0.0], [0.0, 0.0, 13.093]], "the_16_nearest_atoms_from_the_guest_by_charge_Å": {"0": [["Se", 0.0, 1.91, -1.65], ["Se", -1.65, -0.95, 1.66], ["Se", -1.65, -0.95, -1.66], ["Se", 1.66, -0.95, -1.66], ["Se", 1.66, -0.95, 1.66], ["Se", 0.0, 1.91, 1.66], ["Mo", -1.66, 2.86, 0.0], ["Mo", 3.31, 0.0, 0.0], ["Mo", 1.65, 2.86, 0.0], ["Mo", 1.65, -2.87, 0.0], ["Mo", -3.31, 0.0, 0.0], ["Mo", -1.66, -2.87, 0.0], ["Se", -3.31, 1.91, -1.66], ["Se", 0.0, -3.82, -1.66], ["Se", -3.3, 1.91, 1.66], ["Se", 0.0, -3.82, 1.66]]}}}, "notes": {"on all the methods": ["Charges from +2 to 0 were calculated, in a supercell of 54 atoms whose images lie 9.9 Å apart. There, at one mean-value k-point, away from Γ, VASP relaxed 15 defect structures with PBEsol, and then, with r²SCAN+rVV10, the best at each charge that the defect held. A relaxation stops, often at its first step in the second functional, once it is predicted to gain under 4 meV more in the first or 8 meV in the second (16 after its first step), and that gain is counted. One that runs out of steps may have up to 50 meV left. The size correction (after Kumagai and Oba) uses a static permittivity of 6.8 to 16.4 by axis. That correction takes the crystal as uniform, and served for the search's comparisons of sites, structures and spins in PBEsol and r²SCAN+rVV10, and for relaxation energies. For the formation energies and levels it was then replaced, in each functional and supercell, by a like correction for a Gaussian charge in a stack of dielectric slabs, one for each layer, with 0.6 Å of vacuum between them and the same overall permittivities. That includes a dipole across the nearest gap between layers, whose size was matched to the far atoms' potentials. None of the tests against measurements used the slabs. Of the structures in PBEsol, 4 began from random distortions, at a charge of 0. Where PBEsol left other forms near the best there, the lowest few were relaxed in r²SCAN+rVV10 too. That stage found no clearly lower state that is counted.", "Only the nearest neighbours are listed, so longer bonds may be left out.", "Every value leaves out spin–orbit coupling, which in r²SCAN+rVV10 hardly changes the host's gap. It is strong in the 5d shell of W, so any level or spin that involves that shell is less sure.", "The host was relaxed with its symmetry kept. On a coarser k-mesh that both codes took, VASP's gap with the supercell's PAW files differs from our DFT code's in HSE06 by −0.001 eV (−0.1%), and in DD-RSH-CAM by +0.014 eV (+1.0%).", "DD-RSH-CAM's share of exact exchange comes from the electronic permittivity in r²SCAN, and wasn't made self-consistent. Fitted to the screening in the random-phase approximation on r²SCAN's bands, its inverse range is 1.35 Å⁻¹.", "The search can still miss a lower structure. In 91 settled defects of a random sample, twelve further random starting structures at each charge that they held lowered the least energy at some Fermi level by over 0.1 eV in 11, in r²SCAN's first supercell. The median of those falls was 0.4 eV (17% of the gap), and the largest 1.9 eV. Counting unstable charges too, 27 of 424 states fell by over 0.1 eV. This record's values include no such further random structures.", "To scale any error here, 0.1 eV is 7.2% of this crystal's gap in HSE06. The tests and other runs of ours that the methods' notes cite mostly used earlier builds of the programs."], "on r²SCAN+rVV10": ["Aligned by the mean electrostatic potential, HSE06's valence-band top lies 0.24 eV below r²SCAN+rVV10's, and its conduction-band bottom 0.18 eV above r²SCAN+rVV10's, whose gap is 0.98 eV with the supercell's settings. Unless it is said below, a deep level stays put while those edges move, so its depth changes by that edge's shift.", "With r²SCAN+rVV10, VASP also relaxed the states that are stable or nearly so in a larger supercell, of 114 atoms whose images lie 14.4 Å apart, and corrected them likewise. That changed their energies by −0.01 eV at 0. In that cell they and the perfect crystal were last relaxed with four k-points in place of one, which by itself changed their energies by up to 0.01 eV. The results include those changes, while the structures are the first cell's. Any other charge takes the change of the nearest one that was repeated. Counting from the valence-band top, the first cell alone gave no level in the gap.", "The defect is neutral at every Fermi level, with no level in the gap.", "At a charge of 0, it has 6 Se at 2.53 Å, where Mo had 6 Se at 2.53 Å.", "Each layer's mean position in its plane was held, since in a supercell one defect can make whole layers slide, as it couldn't in a large crystal. Where W has a partly filled d or f shell, its levels are less sure, since r²SCAN misplaces such a shell. No run was made at a negative charge, since the search stops where PBEsol shows no level of the defect's own for more electrons, so such a state isn't ruled out.", "When neutral it costs about nothing, so it mixes freely with the host.", "The chemical potentials rest on energies at 0 K in r²SCAN+rVV10, by our DFT code, of the elements, the host and any competing phases, each relaxed within its symmetry and searched for lower magnetic states in small cells. Those phases were picked from lists of known and predicted crystals by earlier calculations and learned potentials' estimates, so one may have been missed. Unmeasured cells that seem to be only the host with a little of the guest weren't counted.", "The formation energy depends only on the difference between the two chemical potentials, and other pairs may give the same.", "The potentials depend on a compound of which our lists have no measured structure. If it isn't really so stable, the defect would usually cost less."], "on HSE06": ["Our DFT code then relaxed the perfect cell and one of the defect's structures in HSE06, on the same lattice but without dispersion forces. The perfect cell's atoms moved by up to 0.02 Å, which gained 0.16 eV, and the defect's structures were given the same moves beforehand. The valence-band top and the gap of 1.41 eV are HSE06's by our DFT code for the crystal's own cell, whose atoms were relaxed likewise, but on a k-mesh and with its symmetry kept. That widened the gap by 0.02 eV.", "At each structure's end our DFT code searched for a lower electronic state, with the net spin free. The atoms were held in that search, so it can miss a state that is lower only once they have moved. For the states that count it found none more than 0.03 eV lower.", "With r²SCAN+rVV10, VASP also relaxed the states that are stable or nearly so in a larger supercell, of 114 atoms whose images lie 14.4 Å apart, and corrected them likewise. That changed their energies by −0.01 eV at 0. In that cell they and the perfect crystal were last relaxed with four k-points in place of one, which by itself changed their energies by up to 0.01 eV. HSE06 wasn't run in that cell, and its energies at those charges are given the same changes. Any other charge takes the change of the nearest one that was repeated.", "The defect is neutral at every Fermi level, with no level found in the gap. No positive state was found to be stable in the gap. No negative state was found to be stable in the gap.", "Counting from the valence-band top, the study from r²SCAN+rVV10's energies, in HSE06's gap of 1.39 eV on r²SCAN's structure, has no level in the gap.", "At a charge of 0, it has 6 Se at 2.51 Å, where Mo had 6 Se at 2.51 Å.", "The defect's own relaxation in HSE06 gained 0.00 eV at 0.", "Each layer's mean position in its plane was held, since in a supercell one defect can make whole layers slide, as it couldn't in a large crystal. Where W has a partly filled d or f shell, its levels are less sure, since its starting structures and spins come from semilocal functionals, and a hybrid too can misplace such a shell. No run was made at a negative charge, since the search stops where PBEsol shows no level of the defect's own for more electrons, so such a state isn't ruled out."], "on DD-RSH-CAM": ["Our DFT code then relaxed the perfect cell and one of the defect's structures in DD-RSH-CAM, on the same lattice but without dispersion forces. The perfect cell's atoms moved by up to 0.02 Å, which gained 0.14 eV, and the defect's structures were given the same moves beforehand. The valence-band top and the gap of 1.38 eV are DD-RSH-CAM's by our DFT code for the crystal's own cell, whose atoms were relaxed likewise, but on a k-mesh and with its symmetry kept. That widened the gap by 0.02 eV. DD-RSH-CAM's share of exact exchange falls from 100% at short range to 8% at long range, which is the inverse of the crystal's electronic permittivity, and is half way between at 0.4 Å. Where a band edge is made of d levels whose shell isn't full, DD-RSH-CAM's gap can be far too wide: by 1 to 3 eV in the monoxides from MnO to NiO (Liu et al., 2020, J. Phys.: Condens. Matter 32, 015502). In our tests it is 0.7 eV too wide in TiO₂, whose shell is empty, and in LiCoO₂, whose cobalt has no moment, it is 6.5 eV where HSE06 gives 4.2.", "At each structure's end our DFT code searched for a lower electronic state, with the net spin free. The atoms were held in that search, so it can miss a state that is lower only once they have moved. For the states that count it found none more than 0.03 eV lower.", "With r²SCAN+rVV10, VASP also relaxed the states that are stable or nearly so in a larger supercell, of 114 atoms whose images lie 14.4 Å apart, and corrected them likewise. That changed their energies by −0.01 eV at 0. In that cell they and the perfect crystal were last relaxed with four k-points in place of one, which by itself changed their energies by up to 0.01 eV. DD-RSH-CAM wasn't run in that cell, and its energies at those charges are given the same changes. Any other charge takes the change of the nearest one that was repeated.", "The defect is neutral at every Fermi level, with no level found in the gap. No positive state was found to be stable in the gap. No negative state was found to be stable in the gap.", "Counting from the valence-band top, the study from r²SCAN+rVV10's energies, in HSE06's gap of 1.4 eV, has no level in the gap.", "At a charge of 0, it has 6 Se at 2.52 Å, where Mo had 6 Se at 2.51 Å.", "The defect's own relaxation in DD-RSH-CAM gained 0.00 eV at 0.", "Each layer's mean position in its plane was held, since in a supercell one defect can make whole layers slide, as it couldn't in a large crystal. Where W has a partly filled d or f shell, its levels are less sure, since its starting structures and spins come from semilocal functionals, and a hybrid too can misplace such a shell. No run was made at a negative charge, since the search stops where PBEsol shows no level of the defect's own for more electrons, so such a state isn't ruled out."]}, "run_times": ["HSE06 single point, with a search for lower states, in our DFT code (54 atoms): 570 s on 8 vCPUs (AMD EPYC).", "HSE06 relaxation, with a search for lower states, in our DFT code, 2 runs (54 atoms): 230 to 421 s each on 8 vCPUs (AMD EPYC).", "HSE06 band edges of the host in our DFT code, 2 runs (6 atoms): 6 to 7 s each on 16 vCPUs (AMD EPYC, Intel Xeon).", "HSE06 relaxation of the host's own cell in our DFT code (6 atoms): 10 s on 8 vCPUs (AMD EPYC).", "DD-RSH-CAM single point, with a search for lower states, in our DFT code (54 atoms): 1,022 s on 8 vCPUs (Intel Xeon).", "DD-RSH-CAM relaxation, with a search for lower states, in our DFT code, 2 runs (54 atoms): 297 to 1,000 s each on 8 vCPUs (Intel Xeon).", "DD-RSH-CAM band edges of the host in our DFT code, 2 runs (6 atoms): 10 to 11 s each on 16 vCPUs (Intel Xeon).", "DD-RSH-CAM relaxation of the host's own cell in our DFT code (6 atoms): 13 s on 8 vCPUs (AMD EPYC).", "HSE06 single point of a reference in our DFT code, 2 runs (1 atoms): 11 to 14 s each on 8 vCPUs (AMD EPYC).", "r²SCAN+rVV10 single point, with a search for lower states, in our DFT code, 2 runs (54 atoms): 124 to 277 s each on 8 vCPUs (AMD EPYC, Intel Xeon).", "r²SCAN+rVV10 single point of a reference in our DFT code, 2 runs (1 atoms): 3 to 4 s each on 8 vCPUs (AMD EPYC)."]}